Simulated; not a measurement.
{"fragment": "CH3CHI", "formula": "C2H4I", "covered_by": "(EtCp)*, 3 in the cell, or 1.9 a nm²", "abbreviations": {"EtCp": "ethylcyclopentadienyl, C7H9"}, "face": "Ir(111)", "about": "Part of a network of reactions for the thermal atomic layer deposition of Ir on itself. The slab was cut from the crystal at rev-vdW-DF2's lattice (a = 3.859 Å), and is 11.1 Å thick, with its lowest 67% of atoms held. In rev-vdW-DF2's tests of this slab with Cl, CO and an adatom, a finer k-mesh than the energies' moved an energy of adsorption by up to 0.02 eV (1.0%), a wider cell (where the site was the same) by 0.05 eV (2.3%), and more held layers by 0.06 eV (2.9%), where the percentages are of those energies' mean size.", "method": "Plane-wave PAW DFT in our DFT code. rev-vdW-DF2 made the structures and vibrations, from starts that learned potentials proposed, and r²SCAN+rVV10, optB88-vdW and RPBE are single points on those structures. optB88-vdW is close kin to rev-vdW-DF2, so their agreement shows little. RPBE has no dispersion, so it binds large fragments too weakly, to the slab and to each other. A star marks what is adsorbed. Energies are electronic, with no zero-point energy unless they say so. PET-MAD ran with D3 dispersion. The slab is Ir150, with its lowest 100 atoms held, in a cell of 1.61 nm² by 30 Å, with a dipole correction. Its k-mesh is 2×2 shifted for structures and 3×3 shifted for energies, which are extrapolated from a Gaussian smearing of 0.2 eV. Each energy had a search for lower electronic states. rev-vdW-DF2's also tested for a magnet, and the other methods have spin only where it found one. In a bond or a structure the slab's atoms are marked (s) and the layer's (l), and z is from the slab's highest atom under the layer alone. Atoms count as bonded within 1.22 times the sum of their covalent radii plus 0.1 Å, and hollows of different stacking aren't told apart. The layer's copies are spectators, and whatever the equation names is added to them. Every structure has that same count, which stay whole on the slab but are arranged anew, and its energy is taken against the layer alone, as its own search arranged it, which needn't be the lowest way. What is added can squeeze the spectators into the rest of a small cell, which can cost more than on a wide face at this coverage. Only a metal atom that is added, bare or in a complex, may bond to spectators, and not if one of its ligands is their like. Any other bond to one counts as another species, and so as another step. Whether such a layer would form, or last at a process's temperature, isn't tested here.", "the_layer_alone_in_rev-vdW-DF2": {"copies_by_their_bonds": {"C to 1 Ir (×5)": 3}}, "known_errors": ["Against 9 binding energies of H, O and small molecules on Ru, Rh and Ir, derived from measurements, the mean absolute error was 0.33 eV (29% of the mean size) in rev-vdW-DF2, 0.49 (43%) in r²SCAN+rVV10, 0.33 (29%) in optB88-vdW and 0.29 (25%) in RPBE. In rev-vdW-DF2, all of them were too strong. RPBE's error is mostly that of NH₃ and two alkanes, which it binds too weakly or not at all. In rev-vdW-DF2, 7 differences between them of over 0.2 eV (0.61 on average) were 25% off, and 100% had the right sign. So rev-vdW-DF2 missed our pass mark (0.2 eV and 25%, with differences under 50% off and 85% right in sign). Trends between faces are barely tested. No measured case had a halogen, a precursor or a large ligand, or was on Mo or a compound.", "That check is of clean faces. Among spectators only two values were checked, water's binding among O on Ru and CO's barrier to burning among O on Rh (with 0.44 of a layer, against the measured 0.5), and the mean absolute error was 0.18 eV (20% of the mean size) in rev-vdW-DF2, 0.33 (37%) in r²SCAN+rVV10, 0.18 (21%) in optB88-vdW and 0.27 (30%) in RPBE. These are too few for a pass.", "A lower arrangement may exist. A fragment that is no step's reactant has seldom had such a start.", "Of 161 random states and tops on covered faces, a search twice as long from another seed found one lower by over 0.1 eV for 29 (18%), by 1.12 eV at most, and only a higher one for 25. It found one for 1 of the 2 that had none.", "In 14 random cases with no spin in the narrower cells, VASP's r²SCAN+rVV10 gave the saddles' heights over their two ends within 0.008 eV of this program's on average (1.0% of their mean size), and 0.04 eV at worst."], "search": "The learned potential PET-MAD relaxed 56 starts, and then 32 changes to the lowest. Some were set aside, as it broke up (45 starts); a spectator broke up (3 starts); it bonded to a spectator (2 starts). Another learned potential relaxed the lowest again. DFT relaxed 3 of the proposed structures.", "outcome": "No minimum was found in which it and the layer both stay whole, with no bond between them that would count as another species. In rev-vdW-DF2 the lowest of the starts that broke gave CH3CH* + I*.", "run_times": ["a search for a fragment's layers with the learned potential PET-MAD (262 atoms): 4,219 s on 16 vCPUs (AMD EPYC).", "anneals by molecular dynamics, and relaxations with a learned potential, and not DFT (198 atoms): 129 s on one shared H100.", "relaxations with a learned potential, and not DFT, 2 runs (198 to 205 atoms): 1 to 2 s each on one shared H100.", "rev-vdW-DF2 relaxation of a slab in our DFT code, 7 runs (198 to 205 atoms): 288 to 1,943 s each on 16 vCPUs (AMD EPYC, Intel Xeon).", "a run of our DFT code that needed more memory, 2 runs (198 atoms): 354 to 375 s each on 16 vCPUs (AMD EPYC).", "rev-vdW-DF2 single point on a slab in our DFT code, with a search for lower electronic states, 2 runs (198 atoms): 757 to 1,034 s each on 32 vCPUs (AMD EPYC).", "a search for a fragment's poses with the learned potential PET-MAD (157 atoms): 689 s on 16 vCPUs (Intel Xeon).", "a search for a fragment's poses among spectators with the learned potential PET-MAD (205 atoms): 1,534 s on 16 vCPUs (Intel Xeon).", "r²SCAN+rVV10 single point on a slab in our DFT code, with a search for lower electronic states (198 atoms): 1,107 s on 16 vCPUs (AMD EPYC).", "optB88-vdW single point on a slab in our DFT code, with a search for lower electronic states (198 atoms): 340 s on 16 vCPUs (AMD EPYC).", "RPBE single point on a slab in our DFT code, with a search for lower electronic states (198 atoms): 311 s on 16 vCPUs (AMD EPYC).", "rev-vdW-DF2 single point on a slab in our DFT code, with a search for lower electronic states (198 atoms): 130 s on 16 vCPUs (AMD EPYC)."]}